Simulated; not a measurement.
{"formula": "NbC", "space_group": "Fm-3m", "property": "relaxed structure and ground state", "method": {"name": "vdW-DF-cx", "program": "VASP 6.6.1", "in_general": "The crystal is relaxed with density functional theory in VASP, a plane-wave PAW code, using vdW-DF-cx, a nonlocal van der Waals functional, with spin. DFT starts from a learned potential's guess (PET-MAD or PET-OMat) where that lies near the starting structure, and from the starting structure too where the guess goes far. A few collinear magnetic orders are tried wherever a moment survives, and the relaxation keeps the starting symmetry unless such an order lowers it. All this is at 0 K, for perfectly ordered crystals, without zero-point energy, spin–orbit coupling or a Hubbard U. VASP gives the energies, forces and stresses, and our own optimiser moves the atoms and the cell, with the stress corrected for the finite cutoff."}, "structure": {"cell": {"a": 4.461}, "sites": [["Nb", "4a", 0, 0, 0], ["C", "4b", 0.5, 0.5, 0.5]], "relaxed_in": "vdW-DF-cx", "starting_structure": "a measured one from the Crystallography Open Database", "before_relaxation": {"space_group": "Fm-3m", "cell": {"a": 4.469}, "sites": [["Nb", "4a", 0, 0, 0], ["C", "4b", 0.5, 0.5, 0.5]]}}, "values": {"volume_Å3_per_atom": 11.1, "density_g_per_cm3": 7.85, "formation_energy_eV_per_atom": -0.663, "band_gap_eV": 0.0, "magnetic_order": "none"}, "measured": ["Measured at an unlisted temperature: a = 4.469 Å (Wyckoff, Crystal Structures, volume 1, 1963; COD 9008682). The relaxed volume is 0.5% smaller."], "notes_on_the_results": {"notes": ["Relaxed NbC: space group Fm-3m, 2 atoms in the primitive cell, 11.10 Å³ per atom, 7.85 g/cm³", "Neighbours: Nb has 6 C at 2.23 Å and 12 Nb at 3.15 Å [NbC₆ octahedron]. C has 6 Nb at 2.23 Å.", "Formation energy: −0.663 eV per atom, from bcc Nb (space group Im-3m) and graphite (space group P6_3/mmc).", "Magnetism: no moments. No lower state came from starting with parallel spins.", "Band gap (vdW-DF-cx): none, so it is a metal. The density of states at the Fermi level, averaged over about 0.1 eV, is 0.36 per eV per atom."]}, "run_times": {"this_calculation": ["VASP, vdW-DF-cx single point, 3 runs (2 atoms, light settings): from 12 s (6×6×6 k-mesh, spin-polarised) to 20 s (12×12×12 k-mesh, spin-polarised) on 16 vCPUs (AMD EPYC), summing to 44 s.", "The learned potential PET-OMat, finite-difference Hessian to precondition DFT's relaxation, 2 runs (2 atoms): 9 s each on 4 vCPUs (AMD EPYC).", "VASP, vdW-DF-cx relaxation, 2 runs (2 atoms, 3 steps): 26 s (2,000 k-points) and 48 s (17×17×17 k-mesh) on 16 vCPUs.", "VASP, vdW-DF-cx single point with band energies (2 atoms, 2,000 k-points, bands at 177 k-points): 30 s on 16 vCPUs (AMD EPYC).", "Together these used 41 vCPU-minutes."]}}